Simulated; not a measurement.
{"formula": "NaRaIrH6", "space_group": "F-43m", "property": "electric field gradients and quadrupole couplings", "method": {"name": "r²SCAN", "program": "dft", "known_error": "In our tests on 74 crystals, 83 quadrupole couplings of various elements lay typically 10% from the measured ones, and within 25% four times in five, though small ones can be far off."}, "notes": ["The gradients are for atoms at rest. Vzz is the tensor's principal value of largest size. A coupling is the size of eQVzz/h, for the isotope's tabulated quadrupole moment Q (Stone, IAEA, INDC(NDS)-0833, 2021).", "Spin–orbit coupling is left out, which can move the gradients at and beside Ir. In our tests it moved some heavy elements' by next to nothing, and Bi's in Bi₂Se₃ by over half.", "Our tests had no ²H.", "The remaining notes are on the crystal's structure and ground state.", "Nearly all the compounds of Ra from which the hull is built are copies of like elements' compounds, so a missing competing phase is likelier than usual.", "The gap in r²SCAN is typically 20 to 30% too narrow, by our tests.", "With spin–orbit coupling a gap in r²SCAN is usually too narrow, so it needn't be nearer the real one than the gap without."], "structure": {"cell": {"a": 7.977}, "sites": [["Na", "4a", 0, 0, 0], ["Ra", "4b", 0.5, 0.5, 0.5], ["Ir", "4c", 0.25, 0.25, 0.25], ["H", "24g", 0.0401, 0.25, 0.25]], "relaxed_in": "r²SCAN", "starting_structure": "a calculated one, made by putting other elements into a structure from the Materials Project or the Crystallography Open Database, with its cell estimated from like compounds, by learned potentials and a fit to DFT's volumes"}, "values": {"sites": {"Na": {"Vzz_1e21_V_per_m2": 0.0}, "Ra": {"Vzz_1e21_V_per_m2": 0.0}, "Ir": {"Vzz_1e21_V_per_m2": 0.0}, "H": {"Vzz_1e21_V_per_m2": 1.17, "asymmetry": 0.18, "Vzz_axis": "along ⟨100⟩ (towards a neighbouring Ir)", "isotope": "2H", "quadrupole_coupling_size_MHz": 0.081, "highest_NQR_line_MHz": 0.064}}}, "ground_state": {"method": "r²SCAN", "program": "dft", "energy_above_hull_meV_per_atom": 0, "magnetic_order": "none"}, "run_times": {"this_property": ["r²SCAN single point with electric field gradients (9 atoms, 7×7×7 k-mesh): 9 s on 4 vCPUs (Intel Xeon)."]}}